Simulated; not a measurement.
{"formula": "C7H7ClN2S", "space_group": "P-1", "property": "electric field gradients and quadrupole couplings", "method": {"name": "r²SCAN+rVV10", "program": "dft", "known_error": "In our tests on 74 crystals, 83 quadrupole couplings of various elements lay typically 10% from the measured ones, and within 25% four times in five, though small ones can be far off."}, "notes": ["The gradients are for atoms at rest. Vzz is the tensor's principal value of largest size. A coupling is the size of eQVzz/h, for the isotope's tabulated quadrupole moment Q (Stone, IAEA, INDC(NDS)-0833, 2021). A site's number counts its element's sites in the structure's order.", "Our tests had no ²H, and no ¹⁴N in a molecule. Where water or a CH₃, NH₃ or NH₄ group turns, a measured coupling is an average, and can be far smaller.", "The remaining notes are on the crystal's structure and ground state.", "In a crystal of molecules, the gap in r²SCAN+rVV10 was typically 35 to 45% narrower than by G₀W₀ in our tests."], "structure": {"cell": {"a": 5.308, "b": 8.54, "c": 9.124, "alpha": 103.26, "beta": 92.92, "gamma": 95.12}, "sites": [["C", "2i", 0.0741, 0.2874, 0.0245], ["C", "2i", 0.0902, 0.9419, 0.2374], ["C", "2i", 0.1336, 0.1582, 0.7685], ["C", "2i", 0.1539, 0.8077, 0.9799], ["C", "2i", 0.2188, 0.2729, 0.9011], ["C", "2i", 0.2324, 0.9234, 0.112], ["C", "2i", 0.3736, 0.2634, 0.5836], ["H", "2i", 0.1542, 0.0321, 0.3397], ["H", "2i", 0.1128, 0.4089, 0.6795], ["H", "2i", 0.2635, 0.7922, 0.8814], ["H", "2i", 0.3302, 0.4998, 0.5815], ["H", "2i", 0.3384, 0.028, 0.5993], ["H", "2i", 0.3969, 0.3476, 0.9074], ["H", "2i", 0.4083, 1.0005, 0.1185], ["N", "2i", 0.2679, 0.401, 0.6194], ["N", "2i", 0.2833, 0.1406, 0.643], ["S", "2i", 0.3853, 0.7586, 0.5331], ["Cl", "2i", 0.1927, 0.4242, 0.1911]], "relaxed_in": "r²SCAN+rVV10", "starting_structure": "a measured one from the Crystallography Open Database"}, "values": {"sites": {"C1": {"Vzz_1e21_V_per_m2": -3.55, "asymmetry": 0.7}, "C2": {"Vzz_1e21_V_per_m2": 2.71, "asymmetry": 0.16}, "C3": {"Vzz_1e21_V_per_m2": -2.79, "asymmetry": 0.02}, "C4": {"Vzz_1e21_V_per_m2": 2.3, "asymmetry": 0.29}, "C5": {"Vzz_1e21_V_per_m2": 2.12, "asymmetry": 0.09}, "C6": {"Vzz_1e21_V_per_m2": 2.97, "asymmetry": 0.09}, "C7": {"Vzz_1e21_V_per_m2": 2.79, "asymmetry": 0.47}, "H1": {"Vzz_1e21_V_per_m2": 2.89, "asymmetry": 0.06, "isotope": "2H", "quadrupole_coupling_size_MHz": 0.199, "highest_NQR_line_MHz": 0.153}, "H2": {"Vzz_1e21_V_per_m2": 3.57, "asymmetry": 0.18, "isotope": "2H", "quadrupole_coupling_size_MHz": 0.247, "highest_NQR_line_MHz": 0.196}, "H3": {"Vzz_1e21_V_per_m2": 2.85, "asymmetry": 0.08, "isotope": "2H", "quadrupole_coupling_size_MHz": 0.197, "highest_NQR_line_MHz": 0.152}, "H4": {"Vzz_1e21_V_per_m2": 3.19, "asymmetry": 0.19, "isotope": "2H", "quadrupole_coupling_size_MHz": 0.22, "highest_NQR_line_MHz": 0.176}, "H5": {"Vzz_1e21_V_per_m2": 2.93, "asymmetry": 0.23, "isotope": "2H", "quadrupole_coupling_size_MHz": 0.202, "highest_NQR_line_MHz": 0.163}, "H6": {"Vzz_1e21_V_per_m2": 2.85, "asymmetry": 0.08, "isotope": "2H", "quadrupole_coupling_size_MHz": 0.197, "highest_NQR_line_MHz": 0.152}, "H7": {"Vzz_1e21_V_per_m2": 2.9, "asymmetry": 0.06, "isotope": "2H", "quadrupole_coupling_size_MHz": 0.201, "highest_NQR_line_MHz": 0.153}, "N1": {"Vzz_1e21_V_per_m2": -7.22, "asymmetry": 0.35, "isotope": "14N", "quadrupole_coupling_size_MHz": 3.57, "highest_NQR_line_MHz": 2.99}, "N2": {"Vzz_1e21_V_per_m2": -8.64, "asymmetry": 0.39, "isotope": "14N", "quadrupole_coupling_size_MHz": 4.27, "highest_NQR_line_MHz": 3.62}, "S": {"Vzz_1e21_V_per_m2": 21.4, "asymmetry": 0.42, "isotope": "33S", "quadrupole_coupling_size_MHz": 36.0, "highest_NQR_line_MHz": 18.5}, "Cl": {"Vzz_1e21_V_per_m2": 34.6, "asymmetry": 0.1, "Vzz_axis": "towards a neighbouring C", "isotope": "35Cl", "quadrupole_coupling_size_MHz": 68.3, "highest_NQR_line_MHz": 34.2}}}, "ground_state": {"method": "r²SCAN+rVV10", "program": "dft", "energy_above_hull_meV_per_atom": 237, "magnetic_order": "none"}, "notes_on_the_results": {"notes": ["By Löwdin's projections, Cl's p orbital along the axis of Vzz holds 1.28 electrons, and the two across it 1.93 each on average. These counts move charge from anions to cations, so they compare only between sites with like neighbours, and to about 0.03 electron. In our tests such counts followed large changes of a gradient, but not always those of about 10%."]}, "run_times": {"this_property": ["r²SCAN+rVV10 single point with electric field gradients (36 atoms, 112 k-points): 14 s on 16 vCPUs (AMD EPYC).", "r²SCAN+rVV10 single point (36 atoms, 112 k-points): 21 s on 16 vCPUs (AMD EPYC).", "Together these used 9.3 vCPU-minutes."]}}